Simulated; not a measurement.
{"formula": "RuOF", "space_group": "P4_2/m", "property": "a calculation that gave no result", "of": {"calculation": "the phonons' Boltzmann equation", "settings": {"functional": "r2SCAN", "temperature": 300, "grain": 100}}, "method": {"name": "the phonons' Boltzmann equation, for the crystal as relaxed in r²SCAN", "program": "dft"}, "notes": ["The remaining notes are on the crystal's structure and ground state.", "r²SCAN can choose the wrong magnetic order, or give one to a crystal that really has none."], "caution": "Some of these results are doubtful; see the notes after them.", "structure": {"cell": {"a": 6.662, "c": 3.118}, "sites": [["Ru", "4j", 0.2281, 0.2352, 0], ["O", "4j", 0.244, 0.9524, 0], ["F", "4j", 0.247, 0.5524, 0]], "relaxed_in": "r²SCAN", "starting_structure": "a calculated one from the Alexandria database"}, "ground_state": {"method": "r²SCAN", "program": "dft", "energy_above_hull_meV_per_atom": 72, "magnetic_order": "antiferromagnetic"}, "notes_on_the_results": {"notes": ["Those differ slightly, which adds to the error of any difference between the runs, and can by itself fail a check.", "The conductivity isn't settled, since in 3 of the 29 pairs of displaced supercells the electrons settled with other magnetic moments than the crystal's at rest.", "The remaining notes are on the crystal's structure and ground state.", "Without a U, the gap in r²SCAN of a compound with moments on an open d shell can be several times too narrow.", "The ground state leaves out spin–orbit coupling, which is strong on Ru, and can change or remove the moments, and with them the order and any gap."]}, "run_times": {"this_calculation": ["Drawing of randomly displaced supercells: 3 s on 4 vCPUs (AMD EPYC).", "r²SCAN single point, 61 runs (spin-polarised): from 67 s (72 atoms, 3×3×3 k-mesh) to 7.4 min (96 atoms, 32 k-points) on 16 vCPUs, summing to 3.1 h.", "r²SCAN single point (72 atoms, 3×3×3 k-mesh, spin-polarised): 7.0 min on 16 vCPUs (AMD EPYC).", "Together these used 52 vCPU-hours."]}}